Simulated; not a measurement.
{"formula": "LiLaEuS3", "space_group": "C2/m", "property": "electric field gradients and quadrupole couplings", "method": {"name": "r²SCAN", "program": "dft", "known_error": "In our tests on 74 crystals, none a known magnet or with a U, 83 quadrupole couplings lay typically 10% from the measured ones, but small ones can be far off, and in four salts with nearly degenerate d orbitals Fe's Mössbauer splittings were mostly 1.6 to 3 times too large."}, "notes": ["The gradients are for atoms at rest. Vzz is the tensor's principal value of largest size. A coupling is the size of eQVzz/h, for the isotope's tabulated quadrupole moment Q (Stone, IAEA, INDC(NDS)-0833, 2021). A site's number counts its element's sites in the structure's order.", "Spin–orbit coupling is left out, which can move the gradients at and beside Eu. In our tests it moved some heavy elements' by next to nothing, and Bi's in Bi₂Se₃ by over half.", "We haven't compared a gradient at Eu with measurement, so the known error doesn't cover it.", "The gradients are those of the magnetic state, whose order, uneven filling of the orbitals or slight distortion can give a site a gradient or an asymmetry that the structure's symmetry forbids. Where it makes a site's atoms differ, the largest is given. An NQR line leaves out the hyperfine field of that order, which would split it.", "The remaining notes are on the crystal's structure and ground state.", "r²SCAN can make the volume of a compound of divalent Eu 5% too small.", "r²SCAN can choose the wrong magnetic order in a metal."], "caution": "Some of these results are doubtful; see the notes after them.", "structure": {"cell": {"a": 17.512, "b": 4.043, "c": 8.347, "beta": 104.33}, "sites": [["Li", "4i", 0.0066, 0, 0.3023], ["La", "4i", 0.3333, 0, 0.3992], ["Eu", "4i", 0.3694, 0, 0.9327], ["S", "2a", 0, 0, 0], ["S", "2d", 0, 0.5, 0.5], ["S", "4i", 0.1637, 0, 0.3477], ["S", "4i", 0.1763, 0, 0.8414]], "relaxed_in": "r²SCAN", "starting_structure": "a calculated one from the Open Quantum Materials Database"}, "values": {"sites": {"Li": {"Vzz_1e21_V_per_m2": -0.12, "asymmetry": 0.21, "isotope": "7Li", "quadrupole_coupling_size_MHz": 0.117, "highest_NQR_line_MHz": 0.059}, "La": {"Vzz_1e21_V_per_m2": -0.77, "asymmetry": 0.71, "Vzz_axis": "at 58° to its shortest bond (to S)", "isotope": "139La", "quadrupole_coupling_size_MHz": 3.83, "highest_NQR_line_MHz": 0.776}, "Eu": {"Vzz_1e21_V_per_m2": -6.36, "asymmetry": 0.77, "isotope": "151Eu", "quadrupole_coupling_size_MHz": 139, "highest_NQR_line_MHz": 38.2}, "S1": {"Vzz_1e21_V_per_m2": -0.97, "asymmetry": 0.83, "isotope": "33S", "quadrupole_coupling_size_MHz": 1.63, "highest_NQR_line_MHz": 0.902}, "S2": {"Vzz_1e21_V_per_m2": -3.11, "asymmetry": 0.33, "isotope": "33S", "quadrupole_coupling_size_MHz": 5.22, "highest_NQR_line_MHz": 2.65}, "S3": {"Vzz_1e21_V_per_m2": -0.57, "asymmetry": 0.13, "isotope": "33S", "quadrupole_coupling_size_MHz": 0.957, "highest_NQR_line_MHz": 0.48}, "S4": {"Vzz_1e21_V_per_m2": 1.64, "asymmetry": 0.25, "isotope": "33S", "quadrupole_coupling_size_MHz": 2.76, "highest_NQR_line_MHz": 1.39}}}, "ground_state": {"method": "r²SCAN", "program": "dft", "energy_above_hull_meV_per_atom": 50, "magnetic_order": "antiferromagnetic", "kind_of_order_is_decided_in_this_method": false}, "notes_on_the_results": {"notes": ["At Li, Eu, S1, S2, S3 and S4, a coarser mesh of k-points may change the gradient by up to a quarter, or by 0.04 × 10²¹ V/m² where it is small.", "Where the asymmetry is near 1, Vzz's sign and axis say little.", "The remaining notes are on the crystal's structure and ground state.", "The magnetic order is undecided, since the lowest states are too close to rank with confidence.", "r²SCAN puts europium's filled 4f states too high, which often closes a gap. In that functional the crystal's electrons nearly fill whole bands, so the real one may well be a semiconductor."]}, "run_times": {"this_property": ["r²SCAN single point with electric field gradients, 2 runs (24 atoms, spin-polarised): 1.9 min (144 k-points) and 5.4 min (400 k-points) on 16 vCPUs (Intel Xeon)."]}}